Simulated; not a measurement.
{"formula": "Sr4Ru3O10", "space_group": "I4/mmm", "property": "Mössbauer parameters", "of": {"nucleus": "99Ru"}, "method": {"name": "r²SCAN", "program": "dft", "known_error": "In our tests its isomer shifts missed 11 measured ones by 0.06 mm/s on average, of a range of 1.9."}, "notes": ["The parameters are for atoms at rest. Velocities are for the γ ray of 89.4 keV. A site's number counts its element's sites in the structure's order.", "The hyperfine field rests on the calculated magnetic order, leaves out its orbital and dipolar parts, which can be as large, and isn't given as a value. In our tests on two oxides, with parallel spins, it was 0.9 and 2.9 times the measured one.", "The isomer shift is against Ru metal, from the density at the nucleus by a straight line that is fitted to the measured shifts of 11 sites. Four of those are complex ions, which we calculated in salts of our own choice. We haven't compared this nucleus's calculated couplings with measured ones.", "The remaining notes are on the crystal's structure and ground state.", "Without a U, r²SCAN can turn an insulating oxide or halide with moments into a metal.", "r²SCAN can give a metal moments that are too large, or that the real one lacks, and can choose the wrong order."], "caution": "Some of these results are doubtful; see the notes after them.", "values": {"sites": {"Ru1": {"isomer_shift_mm_per_s": -0.26, "quadrupole_coupling_mm_per_s": null, "contact_hyperfine_field_T": null}, "Ru2": {"isomer_shift_mm_per_s": -0.32, "quadrupole_coupling_mm_per_s": null, "contact_hyperfine_field_T": null}}, "mean_isomer_shift_mm_per_s": -0.3}, "structure": {"cell": {"a": 3.929, "c": 28.294}, "sites": [["Sr", "4e", 0, 0, 0.2975], ["Sr", "4e", 0, 0, 0.4309], ["Ru", "2a", 0, 0, 0], ["Ru", "4e", 0, 0, 0.1407], ["O", "4c", 0, 0.5, 0], ["O", "4e", 0, 0, 0.0691], ["O", "4e", 0, 0, 0.2113], ["O", "8g", 0, 0.5, 0.1393]], "relaxed_in": "r²SCAN", "starting_structure": "a calculated one from the Alexandria database"}, "ground_state": {"method": "r²SCAN", "program": "dft", "energy_above_hull_meV_per_atom": 11, "magnetic_order": "ferromagnetic", "kind_of_order_is_decided_in_this_method": false}, "notes_on_the_results": {"notes": ["At Ru1 the quadrupole coupling comes out as 0.06 mm/s in size. That isn't given as a value, since a coarser mesh of k-points changes it by 0.05 mm/s.", "At Ru1 the calculation gives a contact hyperfine field of −39.7 T, counted as positive along the crystal's net spin moment.", "At Ru2 the quadrupole coupling comes out as 0.15 mm/s in size. That isn't given as a value, since a coarser mesh of k-points changes it by 0.06 mm/s.", "At Ru2 the calculation gives a contact hyperfine field of −34.6 T, counted as positive along the crystal's net spin moment.", "The remaining notes are on the crystal's structure and ground state.", "The crystal lies 11 meV per atom above another structure of this formula, a measured one (COD 1531229) in space group Cmce.", "The magnetic order is undecided, since the lowest states are too close to rank with confidence.", "The ground state leaves out spin–orbit coupling, which is strong on Ru, and can change or remove the moments, and with them the order and any gap."]}, "run_times": {"this_property": ["r²SCAN single point with electric field gradients, 2 runs (17 atoms, spin-polarised): 21 s (400 k-points) and 54 s (1,024 k-points) on 16 vCPUs (AMD EPYC)."]}}